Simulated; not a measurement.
{"formula": "Pt3Ge4", "space_group": "C2/m", "property": "Bader charges", "method": {"name": "r²SCAN, with Bader's analysis of the density", "program": "our DFT code", "known_error": "In our tests on over 100 crystals, our DFT code's and VASP's mean charges of an element differed by 0.01 e in the median, and by about 0.3 e at most, in perchlorates, where our DFT code's match a calculation with all the electrons."}, "notes": ["Sites are numbered by element in the order of the structure's list, and are given only where an element's atoms differ by 0.05 e or more.", "A Bader charge is not an oxidation state: in a salt it's usually smaller, and in an alloy it also counts how the atoms share the space.", "Our own script averages the atoms' charges, and gives any maximum of the density on a bond between two like atoms of a non-metal or metalloid to those atoms.", "Electrons between the atoms, as in an electride, count as an atom's unless the density has a maximum there.", "The values leave out spin–orbit coupling."], "caution": "The crystal's structure or ground state is in some doubt; see the notes after the results.", "values": {"mean_charges_e": {"Pt": -0.74, "Ge": 0.55}, "charges_of_unlike_sites_e": {"Ge1": 0.66, "Ge2": 0.45}, "mean_basin_volumes_Å3": {"Pt": 20.0, "Ge": 15.7}}, "structure": {"cell": {"a": 12.167, "b": 3.728, "c": 5.69, "beta": 107.56}, "sites": [["Pt", "2a", 0, 0, 0], ["Pt", "4i", 0.2463, 0, 0.3159], ["Ge", "4i", 0.1701, 0, 0.8537], ["Ge", "4i", 0.434, 0, 0.657]], "relaxed_in": "r²SCAN", "starting_structure": "a calculated one from the Alexandria database"}, "ground_state": {"method": "r²SCAN", "program": "our DFT code", "energy_above_hull_meV_per_atom": 72, "magnetic_order": "none"}, "notes_on_the_results": {"notes": ["The remaining notes are on the crystal's structure and ground state.", "Another structure of this formula, one from Alexandria in space group R-3m, lies 18 meV per atom below the crystal."]}, "run_times": {"this_property": ["Our DFT code, r²SCAN single point with Bader charges (7 atoms, 800 k-points): 16 s on 16 vCPUs (AMD EPYC)."]}}